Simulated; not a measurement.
{"formula": "Zn3As2", "space_group": "P4_2/nmc", "property": "the band gap in LAK, TASK, mTASK or HLE17, semilocal stand-ins for a hybrid", "method": {"name": "a meta-GGA made for gaps, starting from the crystal as relaxed in r²SCAN", "program": "VASP 6.6.1", "settings": {"functional": "HLE17"}, "run_in": "HLE17", "in_general": "Each meta-GGA is self-consistent on the ground state's structure and magnetic order, without spin–orbit coupling. Against measured gaps, our mean signed errors for s–p semiconductors and for insulators over 4.5 eV were: TASK +0.1 and −0.5 eV, mTASK +0.4 and +0.5, LAK −0.2 and −2.4, HLE17 −0.3 and −1.7, and r²SCAN −0.6 and −2.5. All were low for oxides with empty d shells, and TASK averaged −0.7 in oxides and fluorides. VASP gives the levels, and our own scripts find the band edges. Any check in GPAW calls Libxc through a wrapper of our own for LAK and HLE17, and makes some of its PAW files afresh.", "caveats": ["HLE17's authors scaled its exchange and correlation empirically, partly to match semiconductors' measured band gaps, and this crystal may have been among those used."]}, "values": {"band_gap_in_HLE17_in_eV": 0.38, "excess_of_the_least_direct_gap_over_the_band_gap_in_HLE17_in_eV": 0}, "structure": {"origin_choice": 2, "cell": {"a": 8.316, "c": 11.736}, "sites": [["Zn", "8g", 0.25, 0.0302, 0.136], ["Zn", "8g", 0.25, 0.5029, 0.3951], ["Zn", "8g", 0.25, 0.5285, 0.8607], ["As", "4c", 0.75, 0.25, 0.0022], ["As", "4d", 0.25, 0.25, 0.4962], ["As", "8f", 0.002, 0.998, 0.25]], "relaxed_in": "r²SCAN", "starting_structure": "a calculated one from the Materials Project"}, "notes_on_the_results": {"notes": ["Band gap in HLE17, by VASP, on the structure that r²SCAN gave: 0.38 eV, direct, at Γ.", "Band gap in r²SCAN itself, by our DFT code in the ground state: 0.22 eV, direct, at Γ."]}, "run_times": {"this_calculation": ["VASP, HLE17 ground state and band-edge search (40 atoms, 36 k-points): 44 min on 16 vCPUs (Intel Xeon)."]}}